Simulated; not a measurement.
{"formula": "Sm2GeB2O8", "space_group": "Pbcn", "property": "band gap", "method": {"name": "HSE06, without phonons or spin–orbit coupling", "program": "our DFT code"}, "notes": ["Real 4f levels can lie within the gap, and absorb light below it.", "The remaining notes are on the crystal's structure and ground state.", "Sm is calculated as trivalent, with its 4f electrons held in the core, so their moment and levels are left out. Its PAW file is pslibrary's, regenerated with an added f projector that was set by agreement with VASP.", "Sm's empty 4f level may really lie below the conduction band, and narrow the gap."], "structure": {"cell": {"a": 13.606, "b": 4.442, "c": 9.38}, "sites": [["Sm", "8d", 0.1404, 0.0422, 0.0259], ["Ge", "4c", 0, 0.5745, 0.25], ["B", "8d", 0.2002, 0.4682, 0.2964], ["O", "8d", 0.0045, 0.205, 0.9012], ["O", "8d", 0.1065, 0.3447, 0.2332], ["O", "8d", 0.1922, 0.4618, 0.4489], ["O", "8d", 0.2171, 0.2211, 0.7406]], "relaxed_in": "r²SCAN", "starting_structure": "a measured one from the Crystallography Open Database"}, "values": {"band_gap_eV": 6.66, "gap_type": "direct", "valence_top_at": "Γ", "conduction_bottom_at": "Γ", "least_direct_gap_eV": 6.66}, "ground_state": {"method": "r²SCAN", "program": "our DFT code", "energy_above_hull_meV_per_atom": 0, "band_gap_eV": 5.5, "magnetic_order_without_4f_moments": "none"}, "notes_on_the_results": {"on_the_method": {"known_error": "In our tests on 19 crystals other than halides to which it gave over 6 eV, HSE06 missed the measured gap, mostly an edge of absorption, by 0.65 eV on average, and was usually too narrow."}}, "run_times": {"this_property": ["Our DFT code, HSE06 single point with band energies (52 atoms, 12 k-points, bands at 5 k-points): 4.4 min on 32 vCPUs (AMD EPYC)."]}}